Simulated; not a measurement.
{"formula": "FeIn2S4", "space_group": "I-42m", "property": "phonon spectrum", "method": {"name": "harmonic phonons by finite displacements in r²SCAN+rVV10", "program": "The DFT code for the forces and phonopy 4.13 for the interpolation, with our own scripts for the force constants and sums", "known_error": "In our tests of r²SCAN on magnetic insulators, mostly with a U, the highest optical frequency at Γ, without any longitudinal shift, was typically 1% from the measured one and at worst 35% (17 crystals), and the entropy, which lacks the spins' part, up to 22% too low (4)."}, "notes": ["The force constants are from frozen waves at 6 distinct wavevectors, on a superlattice that is at least 11 Å across.", "Its magnetic state has less symmetry than its space group, as has any distortion that comes with it, which can split modes, and where it makes two kinds of one named point, the softer is listed.", "The LO–TO splitting is from Born charges and ε∞ found by perturbation theory with PBEsol+U, on the crystal as relaxed in PBEsol+U, with a U of 3.5 eV on Fe, so the longitudinal modes and the highest frequency are less sure than the rest.", "The optical frequencies at Γ are without the shift of the longitudinal modes.", "The sums over the modes are given whether or not the crystal survives to each temperature, and leave out anharmonicity, thermal expansion and the spins' part.", "An instability between the calculated wavevectors could be missed, as could a weak one to a uniform strain.", "The Debye temperature is that of a Debye spectrum with the same mean frequency, and can lie far from the usual one, which rests on the sound waves.", "The dispersion's lines are in the reciprocal axes of the conventional cell, and run from Γ up to the wave that doubles the primitive cell. A point with * is interpolated, which is least sure for the lowest branches, and can make a real mode imaginary. At ζ = 0 the longitudinal modes have their shift for that direction. The moments make some equivalent directions unlike. Each line is only one of those, and its indices don't say which.", "Wavevectors q are in the reciprocal axes of the conventional cell.", "The remaining notes are on the crystal's structure and ground state.", "Without a U, the gap in r²SCAN+rVV10 of a compound with moments on an open d shell can be several times too narrow.", "r²SCAN+rVV10 can choose the wrong magnetic order, or give one to a crystal that really has none."], "caution": "The crystal's structure or ground state is in some doubt; see the notes after the results.", "structure": {"cell": {"a": 5.554, "c": 10.929}, "sites": [["Fe", "2a", 0, 0, 0], ["In", "4d", 0, 0.5, 0.25], ["S", "8i", 0.2505, 0.2505, 0.112]], "relaxed_in": "r²SCAN+rVV10", "starting_structure": "a calculated one from the Alexandria database"}, "values": {"has_imaginary_modes": false, "highest_frequency_cm-1": 347, "optical_frequencies_at_gamma_cm-1": [76, 79, 79, 106, 106, 143, 202, 251, 251, 258, 299, 299, 308, 311, 314, 322, 322, 342], "highest_longitudinal_frequency_at_gamma_cm-1": 347, "frequencies_at_zone_boundary_cm-1": {"q = (1/2, 1/2, 0)": [40, 44, 51, 69, 82, 83, 89, 115, 151, 222, 238, 250, 251, 295, 299, 311, 314, 315, 318, 333, 344], "q = (1/2, 0, 1/2)": [42, 69, 71, 82, 88, 89, 95, 104, 133, 209, 230, 246, 255, 305, 308, 314, 318, 323, 323, 337, 338], "q = (0, 0, 1)": [52, 52, 61, 80, 80, 82, 103, 103, 117, 215, 236, 251, 251, 305, 305, 317, 317, 321, 322, 329, 343]}, "dispersion_cm-1": {"(ζ, 0, 0)": {"ζ = 0": [0, 0, 0, 76, 79, 86, 106, 107, 143, 202, 251, 252, 258, 299, 308, 311, 314, 321, 322, 342, 344], "ζ = 1/4*": [34, 43, 50, 70, 85, 95, 98, 101, 142, 202, 244, 250, 256, 302, 310, 312, 316, 321, 322, 340, 343], "ζ = 1/2*": [51, 60, 69, 78, 89, 90, 98, 103, 134, 208, 231, 250, 251, 305, 309, 314, 318, 322, 324, 334, 340], "ζ = 3/4*": [60, 63, 66, 71, 78, 95, 102, 103, 122, 219, 225, 250, 252, 308, 308, 313, 319, 321, 323, 334, 337], "ζ = 1": [52, 52, 61, 80, 80, 82, 103, 103, 117, 215, 236, 251, 251, 305, 305, 317, 317, 321, 322, 329, 343]}, "(ζ, ζ, 0)": {"ζ = 0": [0, 0, 0, 76, 79, 86, 106, 107, 143, 202, 251, 252, 258, 299, 308, 311, 314, 321, 322, 342, 344], "ζ = 1/8*": [21, 29, 43, 71, 83, 92, 101, 104, 144, 202, 249, 250, 257, 300, 308, 312, 315, 320, 322, 341, 345], "ζ = 1/4*": [36, 54, 62, 71, 82, 88, 96, 102, 146, 205, 246, 247, 253, 300, 308, 313, 314, 316, 323, 337, 346], "ζ = 3/8*": [41, 53, 60, 69, 79, 87, 88, 110, 149, 214, 243, 248, 251, 298, 303, 310, 312, 317, 320, 335, 345], "ζ = 1/2": [40, 44, 51, 69, 82, 83, 89, 115, 151, 222, 238, 250, 251, 295, 299, 311, 314, 315, 318, 333, 344]}, "(0, 0, ζ)": {"ζ = 0": [0, 0, 0, 76, 79, 79, 106, 106, 144, 202, 251, 251, 259, 299, 299, 311, 314, 322, 322, 342, 347], "ζ = 1/4*": [19, 19, 29, 74, 80, 80, 106, 106, 140, 203, 251, 251, 256, 300, 300, 313, 315, 321, 321, 341, 347], "ζ = 1/2*": [35, 35, 55, 69, 80, 80, 104, 104, 132, 208, 248, 251, 251, 302, 302, 317, 317, 319, 319, 337, 345], "ζ = 3/4*": [47, 47, 64, 74, 80, 80, 103, 103, 122, 212, 240, 251, 251, 304, 304, 318, 318, 320, 320, 332, 344], "ζ = 1": [52, 52, 61, 80, 80, 82, 103, 103, 117, 215, 236, 251, 251, 305, 305, 317, 317, 321, 322, 329, 343]}}, "density_of_states": {"bin_width_cm-1": 20, "percent_of_modes": [0, 1, 8, 10, 14, 5, 2, 2, 0, 0, 4, 4, 11, 0, 1, 21, 12, 3]}, "mean_frequency_cm-1": 202, "mean_frequency_by_element_cm-1": {"Fe": 177, "In": 124, "S": 248}, "debye_temperature_of_the_mean_frequency_K": 388, "widest_gap_cm-1": 50, "branch_groups": [{"branches": 9, "range_cm-1": [0, 152], "kinetic_energy_percent": {"In": 52, "S": 30, "Fe": 18}}, {"branches": 4, "range_cm-1": [202, 259], "kinetic_energy_percent": {"S": 66, "Fe": 18, "In": 16}}, {"branches": 8, "range_cm-1": [295, 347], "kinetic_energy_percent": {"S": 83}}], "zero_point_energy_meV_per_atom": 37.6, "vibrational_free_energy_meV_per_atom": {"50 K": 37, "100 K": 33, "200 K": 14, "298 K": -14, "600 K": -142, "1000 K": -371}, "vibrational_entropy_J_per_K_mol_atoms": {"50 K": 4.5, "100 K": 11.4, "200 K": 23.3, "298 K": 31.9, "600 K": 48.4, "1000 K": 61.0}, "isochoric_heat_capacity_J_per_K_mol_atoms": {"50 K": 7.2, "100 K": 13.5, "200 K": 20.3, "298 K": 22.6, "600 K": 24.3, "1000 K": 24.7}, "isochoric_specific_heat_at_298_K_J_per_g_K": 0.383, "mean_on_site_force_constant_N_per_m": {"Fe": 135, "In": 160, "S": 133}, "rms_displacement_along_one_axis_at_298_K_Å": {"Fe": 0.119, "In": 0.112, "S": 0.116}, "rms_displacement_along_one_axis_at_0_K_Å": {"Fe": 0.05, "In": 0.042, "S": 0.055}, "rms_displacement_by_axis_at_298_K_Å": {"Fe": {"c": 0.104, "perpendicular to c": 0.126}, "In": {"c": 0.122, "perpendicular to c": 0.107}, "S": {"c": 0.111, "perpendicular to c": 0.118}}}, "measured": ["Measured on In2FeS4 (alloy, Fd-3m): highest zone-centre phonon 370 cm⁻¹ (Raman scattering)."], "ground_state": {"method": "r²SCAN+rVV10", "program": "dft", "energy_above_hull_meV_per_atom": 36, "magnetic_order": "antiferromagnetic"}, "notes_on_the_results": {"notes": ["The zone's boundary is listed only where a wave doubles the cell. The softest mode there has 54% of its kinetic energy on In, 25% on S and 21% on Fe. Fe moves furthest.", "The forces are those of its calculated antiferromagnetic order at 0 K.", "The remaining notes are on the crystal's structure and ground state.", "Another structure of this formula, one from the Materials Project in space group Fd-3m, lies 28 meV per atom below the crystal."]}, "run_times": {"this_property": ["r²SCAN+rVV10 single point, 98 runs (spin-polarised): from 26 s (14 atoms, 192 k-points) to 3.7 min (28 atoms, 96 k-points) on 16 vCPUs, summing to 2.4 h.", "PBEsol+U single point, 4 runs (14 atoms, spin-polarised): from 11 s (25 k-points, light settings) to 28 s (30 k-points) on 4 vCPUs (Intel Xeon), summing to 83 s.", "PBEsol+U single point (14 atoms, 120 k-points, spin-polarised): 17 s on 16 vCPUs (Intel Xeon).", "PBEsol+U search for the lowest filling of the orbitals, 2 runs (14 atoms, 15 k-points, spin-polarised, light settings): 18 to 26 s each on 4 vCPUs (Intel Xeon).", "PBEsol+U relaxation (14 atoms, 30 k-points, spin-polarised, 5 steps): 7 s on 16 vCPUs (AMD EPYC).", "PBEsol+U single point with band energies, 2 runs (14 atoms, 120 k-points, spin-polarised): 22 s (bands at 78 k-points) and 22 s (bands at 21 k-points) on 16 vCPUs (Intel Xeon).", "PBEsol+U DFPT permittivity and Born charges with their ground state (14 atoms, 81 k-points, further k-points of its own for the field's response, spin-polarised): 3.7 min on 16 vCPUs (Intel Xeon).", "phonopy, phonon spectrum and thermal properties from given force constants (7 atoms): 2 s on 4 vCPUs (AMD EPYC).", "phonopy, phonon density of states from given force constants (7 atoms): 2 s on 4 vCPUs (AMD EPYC).", "phonopy, phonon dispersion from given force constants (7 atoms): 2 s on 4 vCPUs (AMD EPYC).", "Together these used 39 vCPU-hours."]}}